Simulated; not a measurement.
{"formula": "Hf3NiIr2Ga2Al", "space_group": "Amm2", "property": "electric field gradients and quadrupole couplings", "method": {"name": "r²SCAN", "program": "our DFT code", "known_error": "These runs use's own PAW data, which differ from the ground state's."}, "notes": ["The gradients are for atoms at rest. Vzz is the tensor's principal value of largest size. A coupling is the size of eQVzz/h, for the isotope's tabulated quadrupole moment Q (Stone, IAEA, INDC(NDS)-0833, 2021). A site's number counts its element's sites in the structure's order.", "Spin–orbit coupling is left out, which can move the gradients at and beside Hf and Ir. In our tests it moved some heavy elements' by next to nothing, and Bi's in Bi₂Se₃ by over half."], "caution": "Some of these results are doubtful; see the notes after them.", "structure": {"cell": {"a": 3.218, "b": 12.607, "c": 7.227}, "sites": [["Hf", "2a", 0, 0, 0], ["Hf", "4d", 0, 0.1968, 0.4185], ["Ni", "2a", 0, 0, 0.6128], ["Ir", "4e", 0.5, 0.1644, 0.1167], ["Ga", "4e", 0.5, 0.1305, 0.7415], ["Al", "2b", 0.5, 0, 0.3551]], "relaxed_in": "r²SCAN", "starting_structure": "a calculated one from the Open Quantum Materials Database"}, "values": {"sites": {"Hf1": {"Vzz_1e21_V_per_m2": 15.8, "asymmetry": 0.32, "isotope": "177Hf", "quadrupole_coupling_size_MHz": 1286, "highest_NQR_line_MHz": 273}, "Hf2": {"Vzz_1e21_V_per_m2": 19.3, "asymmetry": 0.33, "isotope": "177Hf", "quadrupole_coupling_size_MHz": 1571, "highest_NQR_line_MHz": 333}, "Ni": {"Vzz_1e21_V_per_m2": 3.82, "asymmetry": 0.44, "isotope": "61Ni", "quadrupole_coupling_size_MHz": 15.0, "highest_NQR_line_MHz": 7.72}, "Ir": {"Vzz_1e21_V_per_m2": 42.8, "asymmetry": 0.2, "Vzz_axis": "along a", "isotope": "191Ir", "quadrupole_coupling_size_MHz": 845, "highest_NQR_line_MHz": 425}, "Ga": {"Vzz_1e21_V_per_m2": 4.43, "asymmetry": 0.65, "isotope": "69Ga", "quadrupole_coupling_size_MHz": 18.3, "highest_NQR_line_MHz": 9.77}, "Al": {"Vzz_1e21_V_per_m2": 1.25, "asymmetry": 0.75, "isotope": "27Al", "quadrupole_coupling_size_MHz": 4.42, "highest_NQR_line_MHz": 1.22}}}, "ground_state": {"method": "r²SCAN", "program": "our DFT code", "energy_above_hull_meV_per_atom": 4, "magnetic_order": "none"}, "notes_on_the_results": {"notes": ["By Löwdin's projections in our DFT code, Ir's d orbitals hold 7.96 electrons, and dxy + dx²−y² − (dxz + dyz)/2 − dz² is +0.11, with z along the axis of Vzz. These counts move charge from anions to cations, so they compare only between sites with like neighbours, and to about 0.03 electron. A positive imbalance makes Vzz more positive, but uneven p orbitals, which aren't counted, often outweigh it.", "The gradient at Ir is less sure than the known error says.", "The gradient at Ni is less sure than the known error says. In our repeats of gradients over 0.3 × 10²¹ V/m² that passed our other checks, our DFT code's and VASP's sizes differed by over a quarter at 17 of 48 sites of Ni, against 4% of the sites of most other elements.", "At Hf1, Hf2, Ni, Ga and Al, a coarser mesh of k-points may change the gradient by up to a quarter, or by 0.04 × 10²¹ V/m² where it is small."]}, "run_times": {"this_property": ["Our DFT code, r²SCAN single point with electric field gradients (9 atoms, 2,688 k-points): 87 s on 16 vCPUs (Intel Xeon).", "Our DFT code, r²SCAN single point with electric field gradients on a coarser k-mesh as a check (9 atoms, 1,280 k-points): 3.3 min on 4 vCPUs (Intel Xeon).", "Our DFT code, r²SCAN single point (9 atoms, 600 k-points): 54 s on 4 vCPUs (AMD EPYC).", "Together these used 40 vCPU-minutes."]}}